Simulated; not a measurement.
{"formula": "CuAmSe2", "space_group": "P3m1", "property": "Bader charges", "method": {"name": "r²SCAN, with Bader's analysis of the density", "program": "our DFT code", "known_error": "In our tests on over 100 crystals, our DFT code's and VASP's mean charges of an element differed by 0.01 e in the median, and by about 0.3 e at most, in perchlorates, where our DFT code's match a calculation with all the electrons."}, "notes": ["Sites are numbered by element in the order of the structure's list, and are given only where an element's atoms differ by 0.05 e or more.", "A Bader charge is not an oxidation state: in a salt it's usually smaller, and in an alloy it also counts how the atoms share the space.", "Our own script averages the atoms' charges, and gives any maximum of the density on a bond between two like atoms of a non-metal or metalloid to those atoms.", "Electrons between the atoms, as in an electride, count as an atom's unless the density has a maximum there.", "The values leave out spin–orbit coupling.", "The remaining notes are on the crystal's structure and ground state.", "Nearly all the compounds of Am from which the hull is built are copies of like elements' compounds, so a missing competing phase is likelier than usual.", "A partly filled 5f shell has several states in r²SCAN, and a calculation can end in one that is up to 0.1 eV per atom above the lowest, with another gap and another ranking of the magnetic orders. In our tests against measurement, r²SCAN bound trivalent americium too weakly, by about 0.8 eV for each Am atom, and tetravalent by 0.4. So it can make americium divalent where it really isn't.", "The ground state's moments on americium are the spins alone, without the orbital moments that spin–orbit coupling brings. In trivalent americium, the usual kind, the orbital moment cancels the spin, so americium may really have no moment.", "r²SCAN puts the filled 5f levels of americium too high and the empty ones too low, which can close a gap, and then makes its magnetic order unreliable.", "r²SCAN can give a metal moments that are too large, or that the real one lacks, and can choose the wrong order."], "values": {"mean_charges_e": {"Cu": 0.42, "Am": 1.55, "Se": -0.98}, "charges_of_unlike_sites_e": {"Se1": -1.01, "Se2": -0.95}, "mean_basin_volumes_Å3": {"Cu": 15.2, "Am": 20.9, "Se": 29.9}}, "structure": {"cell": {"a": 4.139, "c": 6.463}, "sites": [["Cu", "1a", 0, 0, 0], ["Am", "1b", "1/3", "2/3", 0.386], ["Se", "1a", 0, 0, 0.6297], ["Se", "1c", "2/3", "1/3", 0.1103]], "relaxed_in": "r²SCAN", "starting_structure": "a guess, made by putting other elements into another crystal's structure, with its cell estimated from like compounds, by learned potentials and a fit to DFT's volumes"}, "ground_state": {"method": "r²SCAN", "program": "our DFT code", "energy_above_hull_meV_per_atom": 50, "magnetic_order": "ferromagnetic"}, "notes_on_the_results": {"notes": ["The remaining notes are on the crystal's structure and ground state.", "Another structure of this formula, one built by analogy with a form of CuNpSe₂, in space group P2_1/c, lies 39 meV per atom below the crystal."]}, "run_times": {"this_property": ["Our DFT code, r²SCAN single point with Bader charges (4 atoms, 3,072 k-points, spin-polarised): 2.3 min on 16 vCPUs (Intel Xeon)."]}}